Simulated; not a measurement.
{"formula": "NiPt4Al", "space_group": "Cmmm", "property": "optical response and colour of a metal", "method": {"name": "r²SCAN", "program": "dft", "known_error": "In our tests on 21 metals, its reflectance near 633 nm missed the measured one by 4 percentage points in the median, but by 19 to 28 in copper, TiN and AuAl₂, and in an earlier test by 38 in VN."}, "notes": ["The spectrum is that of independent particles, without local fields or spin–orbit coupling. The free electrons' damping isn't calculated, but taken as 0.1 eV. The transitions between bands are smeared by 0.1 eV, and their lifetimes, which would smooth peaks and dips, are left out.", "A reflectance is a flat surface's at normal incidence, and the colour is that of its mirror reflection in daylight. They and ε are means over polarisations. The film is free-standing and has that mean ε, and the sunlight is AM1.5G. The sphere is far smaller than the wavelength, and a value for a range is a mean over photon energy.", "These are the figures of the magnetic order that is given, and can change much with that order. The plasma energy and colour can be far off if the moments are false.", "The lowest plasmon is taken as the first energy at which ε₁ rises through zero with an ε₂ under 2, or under 5 if that zero is sharp. The strongest peak of energy loss can lie far higher. Over 8 eV ε₁ often grazes zero, so the plasmon can be many eV wide, and another zero could have counted. Its energy hasn't been tested against measurement.", "The remaining notes are on the crystal's structure and ground state.", "r²SCAN can give a metal moments that are too large, or that the real one lacks, and can choose the wrong order."], "values": {"unscreened_plasma_energy_of_free_electrons_eV": 5.67, "least_unscreened_plasma_energy_over_polarisations_eV": 4.5, "polarisation_of_plasmon_and_onset": "along c", "lowest_plasmon_eV": 16.58, "interband_onset_eV": null, "reflectance_percent": {"450 nm": 62, "550 nm": 68, "633 nm": 68, "650 nm": 68}, "permittivity_at_633_nm": {"ε1": -12, "ε2": 28}, "interband_ε2": {"0.5 eV": 72, "0.75 eV": 57, "1 eV": 52, "1.25 eV": 39, "1.5 eV": 33, "2 eV": 26, "3 eV": 12, "5 eV": 5.8}, "plasmonic_quality_−ε1/ε2_at_633_nm": 0.43, "colour_CIELAB": {"L*": 86, "a*": -1, "b*": 4, "C*": 4}, "sunlight_absorbed_by_an_opaque_piece_percent": 31, "daylight_through_a_10_nm_film_percent": 18, "width_of_hyperbolic_range_eV": 0.0, "absorption_of_a_small_sphere_in_water_um2_per_um3": {"400 to 700 nm": 14, "700 to 1350 nm": 3.3}, "mean_interband_ε2_from_800_to_2500_nm": 49}, "structure": {"cell": {"a": 3.903, "b": 11.191, "c": 3.886}, "sites": [["Ni", "2a", 0, 0, 0], ["Pt", "4i", 0, 0.343, 0], ["Pt", "4j", 0, 0.1544, 0.5], ["Al", "2c", 0.5, 0, 0.5]], "relaxed_in": "r²SCAN", "starting_structure": "a guess, made by putting other elements into another crystal's structure, and relaxing or resizing it with learned potentials"}, "ground_state": {"method": "r²SCAN", "program": "dft", "energy_above_hull_meV_per_atom": 0, "magnetic_order": "ferromagnetic"}, "notes_on_the_results": {"notes": ["The free electrons' plasma energy is 5.67 eV (6.1 along a, 4.5 along b and 6.2 along c). The plasmon is given for light polarised along c, where the crystal conducts best. That polarisation's ε₁ first rises through zero at 5.96 eV, but with an ε₂ of 5.0 that is too damped to count as a plasmon. The lowest zero that is sharp, or has little loss, is the plasmon at 16.58 eV.", "For light polarised along c, the ε₂ of the transitions between bands is already over 1 at 0.3 eV, the lowest energy that is looked at, so no onset is given. A clear window, in which it stays under 1 just above the plasmon, is looked for only where the plasmon lies under 5 eV.", "At 633 nm, depending on the polarisation, it reflects 71% along a, 66% along b and 68% along c, a contrast of 5 points.", "The absorption of a small sphere of it in water has no strong, clear peak between 0.5 and 5 eV, but rises to 75 μm² per μm³ by 5 eV. The sphere's plasmon needs ε₁ near −3.5 and a small ε₂.", "From 7.58 eV to 8 eV, the highest that is looked at, ε₁ is negative for one polarisation and positive for another, and that is the widest of several such stretches. But to count as hyperbolic it has to be larger in size than ε₂ in both, and no such range is 0.05 eV wide. Within that stretch it comes nearest at 7.99 eV, where ε is 0.07 + 5.0i along a, 0.25 + 4.9i along b and −0.24 + 4.9i along c."]}, "run_times": {"this_property": ["r²SCAN single point with independent-particle optics (6 atoms, 1,280 k-points, 640-point k-mesh for the optics, 101 bands, k·p interpolation between the k-points, spin-polarised): 75 s on 16 vCPUs (AMD EPYC)."]}}